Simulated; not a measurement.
{"formula": "LuVO4", "space_group": "Cmcm", "property": "spin–orbit splittings at the band edges", "method": {"name": "r²SCAN with spin–orbit coupling", "program": "dft", "known_error": "In our tests on 11 semiconductors with no atom heavier than tellurium, r²SCAN's split-off energies were typically 5% under the measured ones (in Carrier and Wei, arXiv:cond-mat/0403409), while its gaps are usually too narrow, and its spin splittings have had only one test against measurement (Sakano et al., arXiv:1205.3005)."}, "notes": ["The bands, and so the gap, were made self-consistent with spin–orbit coupling, with no atom moved.", "The crystal has an inversion, which with time reversal keeps every level twofold, so no band's spins are split.", "r²SCAN puts lutetium's filled 4f level too high, so it may form the valence top here or mix into it, where a real crystal's doesn't.", "The remaining notes are on the crystal's structure and ground state.", "In our tests on thirteen oxides of pentavalent V, the gap in r²SCAN was from 13% narrower than the measured one to 30% wider, and more often wider."], "structure": {"cell": {"a": 5.764, "b": 8.593, "c": 6.925}, "sites": [["Lu", "4a", 0, 0, 0], ["V", "4c", 0, 0.3626, 0.25], ["O", "8f", 0, 0.2515, 0.053], ["O", "8g", 0.2439, 0.9746, 0.25]], "relaxed_in": "r²SCAN", "starting_structure": "a calculated one from the Open Quantum Materials Database"}, "values": {"r²SCAN_gap_without_the_coupling_eV": 3.62, "r²SCAN_gap_with_the_coupling_eV": 3.58, "valence_top_at": "Γ", "conduction_bottom_at": "Γ", "valence_spin_splitting_meV": 0, "valence_spin_splitting_coefficient_α_eV_Å": 0, "conduction_spin_splitting_meV": 0, "conduction_spin_splitting_coefficient_α_eV_Å": 0}, "measured": ["Measured on LuVO4 (I41/amd): band gap 3.76 eV (optical absorption).", "Measured on LuVO4 (I41/amd): band gap 3.87 eV (luminescence excitation spectra).", "Measured on LuVO4 (I41/amd): band gap 3.79 eV (normal-incidence reflectance maximum)."], "ground_state": {"method": "r²SCAN", "program": "dft", "energy_above_hull_meV_per_atom": 77, "magnetic_order": "none"}, "notes_on_the_results": {"notes": ["Without the coupling, neither edge is a threefold level that lies clear of the other bands, so no split-off energy is given.", "The remaining notes are on the crystal's structure and ground state.", "The crystal lies 77 meV per atom above another structure of this formula, a measured one (COD 9013518) in space group I4_1/amd."]}, "run_times": {"this_property": ["r²SCAN+SOC single point with band energies (12 atoms, 48 k-points, with a search for the band edges over many further k-points): 12 s on 16 vCPUs (AMD EPYC)."]}}